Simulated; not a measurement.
{"formula": "GaSi3C3N", "space_group": "Pm", "property": "Seebeck coefficient against doping and temperature", "of": {"carriers": "electrons"}, "method": {"name": "Boltzmann equation at a constant relaxation time, on r²SCAN's bands with spin–orbit coupling", "program": "The DFT code and BoltzTraP2 26.3.1", "known_error": "In our only tests with gaps over 1 eV in r²SCAN, on three oxides and TiCoSb, whose gaps reach 2.2 eV, it fell short of all 14 measured coefficients, typically by a third."}, "notes": ["BoltzTraP2 interpolated the bands from 471 k-points that symmetry leaves distinct, and misses further points near the edges by about 1 meV.", "Each mass is that of one parabolic band with as many electrons and the same conductivity or Seebeck coefficient.", "The values without an axis are for grains of all orientations side by side. In so low a symmetry the axes are the conductivity's principal ones, which are found anew at each doping and temperature.", "While one sign of carrier conducts, the coefficient depends on how the relaxation time changes with energy, and not on its length. The second set of values has scattering in proportion to the density of states, which in doped crystals missed measurements by more, nearly always falling short, and sometimes had the wrong sign.", "Doping only moves the Fermi level in the static crystal's bands, which is crude at 10²¹ per cm³. Phonon drag and polarons are left out, and whether the crystal can be so doped or so heated isn't calculated.", "The remaining notes are on the crystal's structure and ground state.", "The gap in r²SCAN is typically 20 to 30% too narrow, by our tests."], "structure": {"cell": {"a": 5.072, "b": 3.092, "c": 5.364, "beta": 90.24}, "sites": [["Ga", "1a", 0, 0, 0], ["Si", "1a", 0.4933, 0, 0.6675], ["Si", "1b", 0.5005, 0.5, 0.1738], ["Si", "1b", 0.9893, 0.5, 0.5014], ["C", "1a", 0.3956, 0, 0.0061], ["C", "1a", 0.8629, 0, 0.652], ["C", "1b", 0.3637, 0.5, 0.5009], ["N", "1b", 0.8582, 0.5, 0.1903]], "relaxed_in": "r²SCAN", "starting_structure": "a calculated one from the Alexandria database"}, "values": {"net_doping_per_cm3": [1e+18, 1e+19, 1e+20, 1e+21], "seebeck_coefficient_microvolt_per_K": {"300 K": [-442, -249, -90, -35], "600 K": [-534, -337, -156, -69], "900 K": [-594, -397, -211, -101]}, "seebeck_coefficient_with_scattering_by_density_of_states_microvolt_per_K": {"300 K": [-388, -199, -65, -5], "600 K": [-483, -288, -116, -12], "900 K": [-535, -338, -152, -24]}, "seebeck_coefficient_by_axis_microvolt_per_K": {"best conducting": {"300 K": [-447, -254, -94, -32], "600 K": [-538, -341, -158, -63], "900 K": [-595, -398, -210, -104]}, "second": {"300 K": [-447, -254, -94, -34], "600 K": [-538, -342, -158, -69], "900 K": [-597, -399, -212, -95]}, "third": {"300 K": [-431, -237, -79, -41], "600 K": [-521, -325, -148, -76], "900 K": [-589, -392, -211, -105]}}, "conductivity_over_relaxation_time_1e18_per_ohm_m_s": {"300 K": [0.064, 0.64, 5.9, 51], "600 K": [0.06, 0.6, 5.7, 51], "900 K": [0.057, 0.57, 5.5, 50]}, "conductivity_over_relaxation_time_by_axis_1e18_per_ohm_m_s": {"best conducting": {"300 K": [0.07, 0.7, 6.8, 57], "600 K": [0.068, 0.68, 6.6, 57], "900 K": [0.066, 0.65, 6.4, 57]}, "second": {"300 K": [0.068, 0.68, 6.6, 56], "600 K": [0.066, 0.66, 6.5, 57], "900 K": [0.064, 0.64, 6.3, 56]}, "third": {"300 K": [0.055, 0.53, 4.3, 40], "600 K": [0.046, 0.45, 4.0, 40], "900 K": [0.042, 0.41, 3.9, 39]}}, "fermi_level_above_the_conduction_band_bottom_eV": {"300 K": [-0.07, 0.0, 0.1, 0.45], "600 K": [-0.19, -0.07, 0.08, 0.43], "900 K": [-0.34, -0.16, 0.05, 0.41]}, "conductivity_mass_in_electron_masses": {"300 K": [0.44, 0.44, 0.48, 0.55], "600 K": [0.47, 0.47, 0.49, 0.55], "900 K": [0.49, 0.49, 0.51, 0.56]}, "seebeck_mass_in_electron_masses": {"300 K": [0.67, 0.68, 0.68, 1.2], "600 K": [0.68, 0.68, 0.69, 1.2], "900 K": [0.73, 0.73, 0.76, 1.2]}, "highest_power_factor_over_relaxation_time_1e10_W_per_m_K2_s": {"300 K": 6.2, "600 K": 24, "900 K": 51}, "doping_at_that_power_factor_per_cm3": {"300 K": 1e+21, "600 K": 1e+21, "900 K": 1e+21}, "seebeck_coefficient_at_that_power_factor_microvolt_per_K": {"300 K": -35, "600 K": -69, "900 K": -101}, "with_a_coefficient_of_at_least_100_microvolt_per_K": {"highest_power_factor_over_relaxation_time_1e10_W_per_m_K2_s": {"300 K": 5.3, "600 K": 14}, "doping_at_that_power_factor_per_cm3": {"300 K": 4e+19, "600 K": 2e+20}, "seebeck_coefficient_at_that_power_factor_microvolt_per_K": {"300 K": -138, "600 K": -128}}, "gap_of_these_bands_eV": 3.03}, "ground_state": {"method": "r²SCAN", "program": "dft", "energy_above_hull_meV_per_atom": 43, "magnetic_order": "none"}, "notes_on_the_results": {"notes": ["The bands have a gap of 3.03 eV, against a gap of 3.03 eV without spin–orbit coupling.", "Within 0.3 eV of their bottom, the conduction bands have minima at a point near k = (0.36, 0.5, −0.49) (2 valleys) and at a point near k = (0, 0.34, 0) (2 valleys, 0.28 eV higher). Here k is in the reciprocal axes of the conventional cell. Valleys with a barrier of under 15 meV between them count as one.", "The highest power factor is sought among the dopings of 10¹⁷ to 10²¹ per cm³ that give the coefficient the carriers' own sign, and leave the Fermi level within 0.5 eV of the gap. At 300, 600 and 900 K it is still rising at one of those limits. At 300 and 600 K its coefficient is under 100 μV/K in size, so the carriers' own conduction of heat would leave a poor thermoelectric."]}, "run_times": {"this_property": ["r²SCAN+SOC single point with band energies, 3 runs (8 atoms, 108 k-points): from 11 s (bands at 130 k-points) to 16 s (bands at 213 k-points) on 16 vCPUs (AMD EPYC), summing to 40 s.", "BoltzTraP2, band interpolation and Boltzmann transport (8 atoms, 14 bands, 471 irreducible k-points): 12 s on 4 vCPUs (AMD EPYC).", "BoltzTraP2, band interpolation and search for valleys (8 atoms, 14 bands, 471 irreducible k-points): 7 s on 4 vCPUs (AMD EPYC).", "Together these used 12 vCPU-minutes."]}}